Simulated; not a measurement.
{"step": "Ru(chd)(CO)* → Ru(chd)* + CO*", "abbreviations": {"chd": "1,3-cyclohexadiene, C6H8"}, "face": "Ru(10-11)", "about": "Part of a network of reactions for the thermal atomic layer deposition of Ru on itself. The slab was cut from the crystal at rev-vdW-DF2's lattice (a = 2.711, c = 4.276 Å), and is 6.5 Å thick, with its lowest 50% of atoms held. In rev-vdW-DF2 its surface energy is 10% above that of the lowest face that was tried, (0001). In rev-vdW-DF2's tests of this slab with Cl, CO and an adatom, a finer k-mesh than the energies' moved an energy of adsorption by up to 0.02 eV (1.0%), a wider cell (where the site was the same) by 0.008 eV (0.4%), and more held layers by 0.09 eV (4.8%), where the percentages are of those energies' mean size.", "method": "Plane-wave PAW DFT in our DFT code. rev-vdW-DF2 made the structures and vibrations, from starts that learned potentials proposed, and r²SCAN+rVV10, optB88-vdW and RPBE are single points on those structures. optB88-vdW is close kin to rev-vdW-DF2, so their agreement shows little, and RPBE has no dispersion, so it binds large fragments too weakly. A star marks what is adsorbed. Each fragment is alone in its cell on a clean face, where a film that grows is crowded and rough. Energies are electronic, with no zero-point energy unless they say so. The slab is Ru56, with its lowest 28 atoms held, in a cell of 0.93 nm² by 25 Å, with a dipole correction. Its k-mesh is 2×2 shifted for structures and 3×3 for energies, which are extrapolated from a Gaussian smearing of 0.2 eV. Each energy had a search for lower electronic states. rev-vdW-DF2's also tested for a magnet, and the other methods have spin only where it found one. Wavenumbers are with the slab held still, so by the reduced mass the stretch of a bond to one of its atoms is too low, by up to about half where that atom is much the lighter. Reactants and products are each at their lowest found, and apart, from runs that aren't among those timed here. Atoms count as bonded within 1.22 times the sum of their covalent radii plus 0.1 Å, and hollows of different stacking aren't told apart.", "search": "The learned potential PET-MAD began 18 scans and 40 guesses with the bonds half made, and refined the lowest, which it also tried at 24 other places. Another learned potential climbed from 32 copies of the lowest tops. A second search began from a low pose of Ru(chd)(CO)* that DFT had relaxed. DFT tried 6 of the lowest paths, and a lower one may exist. Moves between sites and conformers are taken to be faster than the step. One calculator jumped between all these structures, which is the likely cause of any warning on its trajectory's energy.", "known_errors": ["Against 15 barriers of small molecules on Ru, Rh, Ir and NiAl, derived from measurements (three are those of functionals that match molecular beams, one of them RPBE), the mean absolute error was 0.41 eV (46% of the mean size) in rev-vdW-DF2, 0.50 (55%) in r²SCAN+rVV10, 0.35 (39%) in optB88-vdW and 0.16 (18%) in RPBE. On average rev-vdW-DF2 put the 7 from the gas 0.56 eV (77%) too low, the 5 splittings on the surface 0.29 eV (31%) too low and the 3 recombinations 0.28 eV (22%) too high. In rev-vdW-DF2, 29 differences between them of over 0.2 eV (0.87 on average) were 58% off, and 86% had the right sign. So rev-vdW-DF2 missed our pass mark (0.2 eV and 25%, with differences under 50% off and 85% right in sign). RPBE met it. Trends between faces are barely tested. No measured case had a halogen, a precursor or a large ligand, or was on Mo or a silicide.", "In all 26 whole reactions that were checked against tabulated enthalpies (of metal halides, carbonyls and RuO₄), all four methods put the way from the gaseous precursor to the film too far uphill, by a mean 1.6 to 1.9 eV a molecule (47% to 57% of the mean size). Their spread doesn't show this error, and how it's shared among the steps is unknown.", "A random 162 steps were searched again on PET-MAD alone, about three times as hard and from another seed. In rev-vdW-DF2 its top was over 0.1 eV lower (about 14% of a typical barrier) in 24, and that much higher in 11. Only 10 of the lower ones were converged saddles that lead to the products, and those were at most 0.5 eV lower.", "As a test of the program alone, VASP made r²SCAN+rVV10 single points on the same structures for 1099 steps of smaller fragments without spin. Its barriers differed from our DFT code's by a mean 0.004 eV (0.6% of their mean size), and by at most 0.03."], "outcome": "The top is a saddle that was converged on DFT's forces, with a negative curvature along its mode. DFT relaxations from its two sides gave the structures before and after it. Those could stop at 0.05 eV/Å, so either may be a shelf and no true minimum.", "top_above_the_reactants_eV": {"r²SCAN+rVV10": 0.6, "optB88-vdW": 0.47, "RPBE": 0.36}, "reaction_energy_eV": {"rev-vdW-DF2": 0.14, "r²SCAN+rVV10": 0.23, "optB88-vdW": 0.01, "RPBE": -0.16, "range": "0.39 eV, 289% of their mean size (0.22 eV without RPBE)", "signs": "differ, but only by RPBE's"}, "rates": {"about": "By transition-state theory, at kT/h over the highest in free energy of the top and the two sides, with no tunnelling, diffusion or count of equivalent paths. Where two fragments meet, a constant is per site, and is to be multiplied by both coverages. The adsorbate's atoms vibrate harmonically on a rigid slab, with imaginary modes and those under 50 cm⁻¹ raised to that, which understates the entropy of what is loosely bound.", "°C": [200, 300, 400], "forward": {"rev-vdW-DF2_zero_point_change_to_the_top_eV": 0.01, "rev-vdW-DF2_prefactor_over_the_top_at_300_°C_per_s": "1.7e+13", "log10_rate_constant_per_s": {"rev-vdW-DF2": [7.0, 8.1, 8.9], "r²SCAN+rVV10": [6.6, 7.8, 8.6], "optB88-vdW": [8.0, 9.0, 9.6], "RPBE": [9.2, 9.9, 10.4], "range": [2.6, 2.1, 1.8], "range_without_RPBE": [1.4, 1.2, 1.0]}}, "backward": {"rev-vdW-DF2_zero_point_change_to_the_top_eV": -0.04, "rev-vdW-DF2_prefactor_over_the_top_at_300_°C_per_s": "5.1e+12", "log10_rate_constant_per_s": {"rev-vdW-DF2": [8.5, 9.3, 9.8], "r²SCAN+rVV10": [9.1, 9.7, 10.2], "optB88-vdW": [8.2, 9.0, 9.5], "RPBE": [7.5, 8.4, 9.1], "range": [1.6, 1.3, 1.1], "range_without_RPBE": [0.9, 0.7, 0.7]}}}, "in_rev-vdW-DF2": {"apart": {"Ru(chd)(CO)*": "Ru to 4 Ru; C to 1 Ru (×2); C to 3 Ru; H to 1 Ru (×2); C to 2 Ru", "Ru(chd)*": "Ru to 5 Ru; C to 1 Ru (×3)", "CO*": "C to 4 Ru"}, "along_the_path": {"before": {"eV_against_the_top_on_the_structures_mesh": -0.24, "parting_Ru1–C16_Å": 2.07, "bonded": "Ru to 4 Ru; C to 2 Ru (×3); H to 1 Ru (×2)"}, "top": {"eV_against_the_top_on_the_structures_mesh": 0.0, "parting_Ru1–C16_Å": 2.7, "bonded": "Ru to 4 Ru; C to 2 Ru (×2); H to 1 Ru (×2); C to 1 Ru"}, "after": {"eV_against_the_top_on_the_structures_mesh": -0.14, "parting_Ru1–C16_Å": 3.51, "bonded": "Ru to 4 Ru; C to 2 Ru; H to 1 Ru; C to 1 Ru (×2)"}}, "at_the_top": {"bonds_to_the_slab_Å": {"Ru1–Ru(s)": [2.5, 2.54, 2.56, 2.6], "C4–Ru(s)": [2.17, 2.41], "H5–Ru(s)": [1.98], "C6–Ru(s)": [2.21, 2.34], "H7–Ru(s)": [1.91], "C16–Ru(s)": [1.87]}, "own_bonds_Å": {"Ru1–C2": 2.29, "C2–C4": 1.47, "C4–H5": 1.15, "C4–C6": 1.45, "C6–H7": 1.17, "C6–C8": 1.52, "C8–C11": 1.54, "Ru1–C14": 2.18, "C2–C14": 1.41, "C11–C14": 1.52, "C16–O17": 1.19}, "bader_charge_e": -0.52, "bader_charges_e": {"Ru1": 0.26, "C2": -0.09, "C4": -0.17, "C6": -0.2, "C8": 0.05, "C11": 0.04, "C14": -0.13, "C16": 0.72, "O17": -1.16}, "work_function_eV": {"clean": 5.2, "with_it": 4.24}, "d_band_centre_of_the_bonded_atoms_when_clean_eV": -1.38, "largest_move_of_a_slab_atom_Å": 0.14, "wavenumbers_cm-1": "48i 61 73 91 104 123 149 167 181 192 260 300 329 369 394 439 501 517 528 720 755 791 839 853 873 888 927 972 1020 1104 1135 1161 1170 1207 1263 1276 1310 1343 1372 1400 1425 1443 1731 2246 2447 2862 2885 2932 2944 3038 3060", "structure_Å": "Ru1 0.00 0.00 1.60; C2 -0.51 1.93 2.72; H3 0.44 2.44 2.91; C4 -1.51 2.64 1.91; H5 -1.43 3.78 1.97; C6 -2.83 2.04 1.79; H7 -3.64 2.87 1.65; C8 -3.33 1.09 2.88; H9 -3.75 1.74 3.67; H10 -4.16 0.48 2.50; C11 -2.24 0.20 3.50; H12 -2.26 -0.79 3.01; H13 -2.51 -0.01 4.56; C14 -0.84 0.77 3.46; H15 -0.16 0.47 4.27; C16 2.69 -0.05 1.84; O17 2.17 -0.08 2.91; Ru(s) 1.13 1.36 -0.26; Ru(s) 1.18 -1.37 -0.27; Ru(s) -1.53 1.41 0.13; Ru(s) -1.44 -1.37 0.08; Ru(s) -1.44 4.12 0.02; Ru(s) -3.75 2.73 -0.24; Ru(s) 3.42 0.01 0.12"}}, "doubts": ["Some of these results are doubtful; see the notes after them."], "notes_on_the_results": {"doubts": ["Ru(chd)(CO)* has a ring that lies on the slab, and holds its Ru by only one carbon, so it's well on the way to splitting.", "Ru(chd)* has a ring that lies on the slab, and holds its Ru by only one carbon, so it's well on the way to splitting."]}, "run_times": ["a search for a fragment's poses with the learned potential PET-MAD (73 atoms): 608 s on 16 vCPUs (Intel Xeon).", "a search for a step's saddles with the learned potential PET-MAD, 2 runs (73 atoms): 490 to 629 s each on 16 vCPUs (AMD EPYC, Intel Xeon).", "rev-vdW-DF2 search for a saddle and its ends in our DFT code, with the learned potential PET-MAD choosing the steps, 3 runs (73 atoms): 302 to 2,261 s each on 16 vCPUs (AMD EPYC, Intel Xeon).", "rev-vdW-DF2 relaxation of a slab in our DFT code (56 atoms): 27 s on 16 vCPUs (AMD EPYC).", "rev-vdW-DF2 single point on a slab in our DFT code, with a search for lower electronic states, 3 runs (56 to 73 atoms): 19 to 487 s each on 16 vCPUs (AMD EPYC).", "r²SCAN+rVV10 single point on a slab in our DFT code, with a search for lower electronic states, 2 runs (56 to 73 atoms): 107 to 166 s each on 16 vCPUs (AMD EPYC).", "optB88-vdW single point on a slab in our DFT code, with a search for lower electronic states, 2 runs (56 to 73 atoms): 68 to 92 s each on 16 vCPUs (Intel Xeon).", "RPBE single point on a slab in our DFT code, with a search for lower electronic states, 2 runs (56 to 73 atoms): 29 to 31 s each on 16 vCPUs (AMD EPYC).", "searches for saddles and their ends with a learned potential, and not DFT (73 atoms): 21 s on one shared H100.", "rev-vdW-DF2 force constants of an adsorbate by finite differences in our DFT code, 3 runs (73 atoms): 344 to 1,398 s each on 16 vCPUs (AMD EPYC, Intel Xeon)."]}